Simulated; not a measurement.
{"formula": "LiBa2AgO4", "space_group": "P4/mmm", "property": "spin–orbit splittings at the band edges", "method": {"name": "r²SCAN with spin–orbit coupling", "program": "dft", "known_error": "In our tests on 11 semiconductors with no atom heavier than tellurium, r²SCAN's split-off energies were typically 5% under the measured ones (in Carrier and Wei, arXiv:cond-mat/0403409), while its gaps are usually too narrow, and its spin splittings have had only one test against measurement (Sakano et al., arXiv:1205.3005)."}, "notes": ["The bands, and so the gap, were made self-consistent with spin–orbit coupling, with no atom moved.", "The crystal has an inversion, which with time reversal keeps every level twofold, so no band's spins are split.", "The remaining notes are on the crystal's structure and ground state.", "In our tests on oxides and fluorides of Cu or Ag that is beyond divalent, the gap in r²SCAN was typically 45 to 65% narrower than HSE06's, which may itself be too wide."], "values": {"r²SCAN_gap_without_the_coupling_eV": 0.96, "r²SCAN_gap_with_the_coupling_eV": 0.97, "valence_top_at": "M", "conduction_bottom_at": "M", "valence_spin_splitting_meV": 0, "valence_spin_splitting_coefficient_α_eV_Å": 0, "conduction_spin_splitting_meV": 0, "conduction_spin_splitting_coefficient_α_eV_Å": 0}, "structure": {"cell": {"a": 5.87, "c": 3.711}, "sites": [["Li", "1a", 0, 0, 0], ["Ag", "1c", 0.5, 0.5, 0], ["Ba", "2e", 0, 0.5, 0.5], ["O", "4j", 0.2552, 0.2552, 0]], "relaxed_in": "r²SCAN", "starting_structure": "a calculated one, made by putting other elements into a structure from the Materials Project or the Crystallography Open Database and relaxing it with the learned potential PET-OMat"}, "ground_state": {"method": "r²SCAN", "program": "dft", "energy_above_hull_meV_per_atom": 30, "magnetic_order": "none"}, "notes_on_the_results": {"notes": ["Without the coupling, neither edge is a threefold level that lies clear of the other bands, so no split-off energy is given."]}, "run_times": {"this_property": ["r²SCAN+SOC single point with band energies (8 atoms, 72 k-points, with a search for the band edges over many further k-points): 7 s on 16 vCPUs (Intel Xeon)."]}}